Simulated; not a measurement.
{"formula": "Li4CoSiO6", "space_group": "C2", "property": "magnetocrystalline anisotropy and orbital moments", "method": {"name": "r²SCAN with spin–orbit coupling, by second variation with a local stand-in for r²SCAN's exchange–correlation kernel in the spins' response", "program": "dft", "known_error": "Our tests hardly cover such a crystal, and so don't give its error."}, "notes": ["These values belong to the calculated collinear order, which may well not be the real one, and another order would have others.", "Orbital moments are means over a site's atoms, within atomic spheres, in second variation, and positive where parallel to the atom's spin.", "The finest k-mesh has 1,440 points, with 62 empty bands and a smearing of 0.05 eV.", "The anisotropy is for 0 K, and includes the dipolar energy. We haven't tested the orbital moments against measurements.", "An element's sites are numbered as they come in the structure.", "The remaining notes are on the crystal's structure and ground state.", "In our tests on oxides, the gap in r²SCAN with a U missed measured ones by 0.5 eV on average, and was about as often too wide as too narrow.", "r²SCAN+U can choose the wrong magnetic order, or give one to a crystal that really has none."], "caution": "Some of these results are doubtful; see the notes after them.", "structure": {"cell": {"a": 4.815, "b": 8.271, "c": 4.954, "beta": 109.55}, "sites": [["Li", "2a", 0, 0, 0], ["Li", "2a", 0, 0.3205, 0], ["Li", "2a", 0, 0.647, 0], ["Li", "2b", 0, 0.1558, 0.5], ["Co", "2b", 0, 0.4875, 0.5], ["Si", "2b", 0, 0.8254, 0.5], ["O", "4c", 0.2088, 0.6649, 0.7186], ["O", "4c", 0.2364, 0.8377, 0.285], ["O", "4c", 0.2428, 0.9722, 0.7197]], "relaxed_in": "r²SCAN+U (U = 2.3 eV on Co)", "starting_structure": "a calculated one from the Open Quantum Materials Database"}, "values": {"anisotropy_constant_MJ_per_m3": 0.41, "anisotropy_energy_meV_per_magnetic_atom": 0.24, "easy_axis": "[4 0 −3]", "hard_axis": "[0.90 0 1]", "direction_is_clear_of_the_known_error": null, "spin_magnetisation_T": 0.13, "orbital_moments_μB": {"spins along [4 0 −3]": {"Co": -0.001, "O2": 0.003}, "spins along b": {"Co": 0.046, "O2": 0.001}}}, "ground_state": {"method": "r²SCAN+U", "program": "dft", "energy_above_hull_meV_per_atom": 32, "magnetic_order": "ferromagnetic", "kind_of_order_is_decided_in_this_method": false}, "notes_on_the_results": {"notes": ["These values may be far off, even in sign, since it is an insulator whose Co has 3 of one spin's d orbitals, and 2 of the other's, over 80% full.", "Spin–orbit coupling is added to the collinear state by second variation. In r²SCAN the spin moments within atomic spheres are Co 0.80, O2 0.07 μB. This calculation leaves out the U, so its moments and gap differ from the ground state's. Without spin–orbit coupling, and on a rough k-mesh, the gap is about 0.6 eV.", "The easiest direction comes out as [4 0 −3]. Spins along b cost 0.240 meV per magnetic atom more, and along [0.90 0 1], the hardest, 0.255. The barrier between the first two is K = 0.41 MJ/m³. In our tests on insulators semilocal functionals have missed by as much as this K, so which direction is easiest is in some doubt.", "In meV per magnetic atom, the energy along b less that along [4 0 −3] is made of +0.243 from spin–orbit coupling in second variation and −0.003 from the dipolar fields of every atom's moment, an anion's too (without a sample's shape). Half the change in each element's spin–orbit energy is Li +0.000, Co +0.223, Si +0.000, O +0.000. That splits what two elements cause together equally between them, and would add up to the first part if second order were exact.", "The anisotropy field 2|K|/M would be 8.3 T and the hardness 5.75, but no field, magnetic hardness or energy product is given as a value where μ₀M is under 0.2 T.", "The DFT code's own check of how the spins respond is poor here, so second variation may be far off a self-consistent result.", "The remaining notes are on the crystal's structure and ground state.", "The magnetic order is undecided, since the lowest states are too close to rank with confidence.", "The gap depends on the order: in r²SCAN+U and on the same k-points, another state, with opposed spins and no net moment, has a gap that is 0.11 eV wider."]}, "run_times": {"this_property": ["r²SCAN single point with force-theorem magnetic anisotropy (12 atoms, 96 k-points, spin-polarised): 73 s on 4 vCPUs (Intel Xeon).", "r²SCAN single point with force-theorem magnetic anisotropy, 2 runs (12 atoms, 180 k-points, spin-polarised): 35 s and 55 s (1,440-point k-mesh for the non-self-consistent bands) on 16 vCPUs.", "pymatgen, Ewald sums of magnetic dipoles: 2 s on 4 vCPUs (AMD EPYC).", "Together these used 29 vCPU-minutes."]}}